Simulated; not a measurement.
{"formula": "Hf2TiS6", "space_group": "C2/m", "property": "point defect", "of": {"defect": "Nb on Hf's site"}, "method": {"name": "DD-RSH-CAM supercell at one k-point, with the atoms held where r²SCAN+rVV10 left them after a search in PBEsol, and corrected for its size", "program": "VASP 6.6.1, with our DFT code for the band gap and the permittivities, and pydefect 0.10.1 for the correction", "known_error": "Seventeen donors' levels were 0.19 eV from measured ones on average, but the six deeper than 0.1 eV were 0.4 off and the worst 1.7."}, "notes": ["Charges from +1 to −1 were calculated, in a supercell of 54 atoms whose images lie 10.7 Å apart. There, at one mean-value k-point, away from Γ, VASP relaxed ten defect structures with PBEsol, and then, with r²SCAN+rVV10, the best at each charge that the defect held. A relaxation stops, often at its first step in the second functional, once it is predicted to gain under 4 meV more in the first or 8 meV in the second, and that gain is counted. One that runs out of steps may have up to 50 meV left. The size correction (after Kumagai and Oba) uses a static permittivity of 6 to over 200 by axis.", "Where Nb has a partly filled d or f shell, its levels are less sure, since its structures and spins come from semilocal functionals, and a hybrid too can misplace such a shell.", "Only the nearest neighbours are listed, so longer bonds may be left out."], "caution": "The crystal's structure or ground state is in some doubt; see the notes after the results.", "values": {"host_band_gap_eV": 1.52, "stable_charges": [1, 0], "transition_levels": [{"charges": "+1/0", "above_valence_band_eV": 0.87, "below_conduction_band_eV": 0.64}]}, "structure": {"cell": {"a": 13.21, "b": 3.564, "c": 8.495, "beta": 105.65}, "sites": [["Hf", "4i", 0.3342, 0, 0.6719], ["Ti", "2a", 0, 0, 0], ["S", "4i", 0.0262, 0, 0.2949], ["S", "4i", 0.306, 0, 0.3623], ["S", "4i", 0.3689, 0, 0.9778]], "relaxed_in": "r²SCAN+rVV10", "starting_structure": "a calculated one from the Alexandria database"}, "ground_state": {"method": "r²SCAN+rVV10", "program": "our DFT code", "energy_above_hull_meV_per_atom": 14, "magnetic_order": "none"}, "notes_on_the_results": {"notes": ["VASP then ran DD-RSH-CAM on four of the defect's structures and on the perfect cell, with the atoms held. Those are the states that were stable in r²SCAN or might become so, with any other spin that lay lowest in PBEsol but that neither of the two could hold, and the hybrid hasn't tested any other charge. The valence-band top is the perfect cell's highest level, moved by r²SCAN's step from its k-point to the true top, and the gap of 1.5 eV is DD-RSH-CAM's by our DFT code. These values leave out spin–orbit coupling, which hardly changes the ground state's gap. DD-RSH-CAM's share of exact exchange falls from 100% at short range to 11% at long range, which is the inverse of the crystal's electronic permittivity, and is half way between at 0.4 Å. Where a band edge is made of d levels whose shell isn't full, DD-RSH-CAM's gap can be far too wide: by 1 to 3 eV in the monoxides from MnO to NiO (Liu et al., 2020, J. Phys.: Condens. Matter 32, 015502). In our tests it is 0.7 eV too wide in TiO₂, whose shell is empty, and in LiCoO₂, whose cobalt has no moment, it is 6.5 eV where HSE06 gives 4.2.", "As the Fermi level rises through the gap, the defect's charge goes from +1 to 0. (+1/0) lies 0.87 eV above the valence-band top and 0.64 eV below the conduction-band bottom. No negative state was found to be stable in the gap (though the crossing (0/−1) lies only 0.08 eV inside the conduction band).", "Counting from the valence-band top, the study from r²SCAN+rVV10's energies, in HSE06's gap of 1.3 eV, has (+1/0) at 0.87 eV; (0/−1) at 1.18 eV. That puts (+1/0) 0.44 eV and (0/−1) 0.13 eV below HSE06's conduction-band bottom.", "At a charge of +1, it has 6 S at 2.43 to 2.54 Å, where Hf had 6 S at 2.51 to 2.56 Å. At a charge of 0, with one unpaired electron and 83% of the atoms' spin on one Nb and one Ti, it has 6 S at 2.42 to 2.60 Å, where Hf had 6 S at 2.51 to 2.56 Å.", "The remaining notes are on the crystal's structure and ground state.", "At its size, the gap in r²SCAN+rVV10 is typically 20 to 40% too narrow, by our tests, and can be under half the real one."]}, "run_times": {"this_property": ["Our DFT code, r²SCAN DFPT permittivity and Born charges with their ground state (9 atoms, 225 k-points, further k-points of its own for the field's response): 39 s on 16 vCPUs (AMD EPYC).", "Our DFT code, RPA@r²SCAN dielectric matrix at one q-point with its ground state (9 atoms, 3 k-points, 803 empty bands, 150 eV screening cutoff): 11 s on 16 vCPUs (AMD EPYC).", "Our DFT code, DD-RSH-CAM single point (9 atoms, 96 k-points): 64 min on 16 vCPUs (Intel Xeon).", "Our DFT code, DD-RSH-CAM's screened stand-in single point with band energies (9 atoms, 96 k-points, bands at 8 k-points): 2.5 h on 16 vCPUs (Intel Xeon).", "Our DFT code, r²SCAN single point, 2 runs (9 atoms): 7 s (60 k-points) and 16 s (225 k-points) on 4 vCPUs (AMD EPYC).", "Our DFT code, r²SCAN single point with band energies (9 atoms, 120 k-points, bands at 206 k-points): 10 s on 16 vCPUs (AMD EPYC).", "Our DFT code, r²SCAN single point with band energies (9 atoms, 120 k-points, bands at 52 k-points): 15 s on 4 vCPUs (AMD EPYC).", "Our DFT code, HSE06 single point with band energies (9 atoms, 96 k-points, bands at 8 k-points): 60 min on 16 vCPUs (AMD EPYC).", "Our DFT code, r²SCAN single point with band energies (9 atoms, 135 k-points, bands at 4 k-points): 9 s on 4 vCPUs (AMD EPYC).", "Our DFT code, r²SCAN DFPT Γ-point phonons, permittivity and Born charges with their ground state (9 atoms, 225 k-points, further k-points of its own for the field's response): 67 s on 16 vCPUs (AMD EPYC).", "Our DFT code, r²SCAN DFPT Γ-point phonons with their ground state (9 atoms, 960 k-points): 1.7 min on 16 vCPUs (AMD EPYC).", "pydefect, finite-size charge corrections, 18 runs: 2 to 4 s each on 4 vCPUs (Intel Xeon), summing to 51 s.", "Its runs, timed or not, include those on the perfect crystal, and the semilocal search for the defect's structures."]}}